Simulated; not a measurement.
{"fragment": "F", "formula": "F", "covered_by": "CO*, 4 in the cell, or 3.9 a nm²", "face": "Ru(0001)", "about": "Part of a network of reactions for the thermal atomic layer deposition of Ru on itself. The slab was cut from the crystal at rev-vdW-DF2's lattice (a = 2.711, c = 4.276 Å), and is 6.4 Å thick, with its lowest 50% of atoms held. In rev-vdW-DF2's tests of this slab with Cl, CO and an adatom, a finer k-mesh than the energies' moved an energy of adsorption by up to 0.01 eV (0.5%), a wider cell (where the site was the same) by 0.01 eV (0.6%), and more held layers by 0.07 eV (3.3%), where the percentages are of those energies' mean size.", "method": "Plane-wave PAW DFT in our DFT code. rev-vdW-DF2 made the structures and vibrations, from starts that learned potentials proposed, and r²SCAN+rVV10, optB88-vdW and RPBE are single points on those structures. optB88-vdW is close kin to rev-vdW-DF2, so their agreement shows little. RPBE has no dispersion, so it binds large fragments too weakly, to the slab and to each other. A star marks what is adsorbed. Energies are electronic, with no zero-point energy unless they say so. PET-MAD ran with D3 dispersion. The slab is Ru64, with its lowest 32 atoms held, in a cell of 1.02 nm² by 22.5 Å, with a dipole correction. Its k-mesh is 2×2 shifted for structures and 3×3 shifted for energies, which are extrapolated from a Gaussian smearing of 0.2 eV. Each energy had a search for lower electronic states. rev-vdW-DF2's also tested for a magnet, and the other methods have spin only where it found one. In a bond or a structure the slab's atoms are marked (s) and the layer's (l), and z is from the slab's highest atom under the layer alone. Atoms count as bonded within 1.22 times the sum of their covalent radii plus 0.1 Å, and hollows of different stacking aren't told apart. Wavenumbers are with the slab held still, so by the reduced mass the stretch of a bond to one of its atoms is too low, by up to about half where that atom is much the lighter. The layer is held still too, so the stretch of a heavy atom's bond to one of its light atoms can be several times too low. The layer's copies are spectators, and whatever the equation names is added to them. Every structure has that same count, which stay whole on the slab but are arranged anew, and its energy is taken against the layer alone, as its own search arranged it, which needn't be the lowest way. What is added can squeeze the spectators into the rest of a small cell, which can cost more than on a wide face at this coverage. Only a metal atom that is added, bare or in a complex, may bond to spectators, and not if one of its ligands is their like. Any other bond to one counts as another species, and so as another step. Whether such a layer would form, or last at a process's temperature, isn't tested here.", "the_layer_alone_in_rev-vdW-DF2": {"copies_by_their_bonds": {"C to 1 Ru": 4}}, "known_errors": ["Against 9 binding energies of H, O and small molecules on Ru, Rh and Ir, derived from measurements, the mean absolute error was 0.33 eV (29% of the mean size) in rev-vdW-DF2, 0.49 (43%) in r²SCAN+rVV10, 0.33 (29%) in optB88-vdW and 0.29 (25%) in RPBE. In rev-vdW-DF2, all of them were too strong. RPBE's error is mostly that of NH₃ and two alkanes, which it binds too weakly or not at all. In rev-vdW-DF2, 7 differences between them of over 0.2 eV (0.61 on average) were 25% off, and 100% had the right sign. So rev-vdW-DF2 missed our pass mark (0.2 eV and 25%, with differences under 50% off and 85% right in sign). Trends between faces are barely tested. No measured case had a halogen, a precursor or a large ligand, or was on Mo or a compound.", "That check is of clean faces. Among spectators only two values were checked, water's binding among O on Ru and CO's barrier to burning among O on Rh (with 0.44 of a layer, against the measured 0.5), and the mean absolute error was 0.18 eV (20% of the mean size) in rev-vdW-DF2, 0.33 (37%) in r²SCAN+rVV10, 0.18 (21%) in optB88-vdW and 0.27 (30%) in RPBE. These are too few for a pass.", "A lower arrangement may exist. A fragment that is no step's reactant has seldom had such a start.", "Of 161 random states and tops on covered faces, a search twice as long from another seed found one lower by over 0.1 eV for 29 (18%), by 1.12 eV at most, and only a higher one for 25. It found one for 1 of the 2 that had none.", "In 14 random cases with no spin in the narrower cells, VASP's r²SCAN+rVV10 gave the saddles' heights over their two ends within 0.008 eV of this program's on average (1.0% of their mean size), and 0.04 eV at worst."], "search": "The learned potential PET-MAD relaxed 56 starts, and then 32 changes to the lowest. Another learned potential relaxed the lowest again. DFT relaxed 5 of the proposed structures.", "reaction": "F(g) → F*", "its_energy_eV": {"covered": {"rev-vdW-DF2": -4.32, "r²SCAN+rVV10": -4.27, "optB88-vdW": -4.3, "RPBE": -3.72, "range": "0.60 eV, 14% of their mean size (0.05 eV without RPBE)", "signs": "agree"}, "clean": {"rev-vdW-DF2": -4.28, "r²SCAN+rVV10": -4.22, "optB88-vdW": -4.25, "RPBE": -3.74}}, "rise_from_the_clean_face_eV": {"rev-vdW-DF2": -0.04, "r²SCAN+rVV10": -0.05, "optB88-vdW": -0.05, "RPBE": 0.02, "range": "0.07 eV, of values near zero (0.01 eV without RPBE)", "signs": "too near zero to tell"}, "in_rev-vdW-DF2": {"bonded": "F to 3 Ru", "bonded_on_the_clean_face": "F to 3 Ru", "bonds_to_the_slab_Å": {"F1–Ru(s)": [2.24, 2.25, 2.31]}, "bader_charge_e": -0.63, "work_function_eV": {"the_layer_alone": 5.94, "with_it": 6.03}, "wavenumbers_cm-1": "113 148 355", "to_the_nearest_spectators_Å": ["F1–C(l) 3.19", "F1–C(l) 3.19", "F1–C(l) 4.12"], "structure_Å": "F1 0.00 0.00 1.54; Ru(s) 1.39 0.80 -0.13; Ru(s) 0.05 -1.51 -0.13; Ru(s) -1.28 0.78 -0.13; C(l) 2.77 -1.55 1.88; C(l) 0.03 3.17 1.88; C(l) -4.03 0.80 1.89"}, "run_times": ["a search for a fragment's layers with the learned potential PET-MAD (104 atoms): 2,716 s on 16 vCPUs (AMD EPYC).", "anneals by molecular dynamics, and relaxations with a learned potential, and not DFT (72 atoms): 202 s on one shared H100.", "relaxations with a learned potential, and not DFT, 2 runs (72 to 73 atoms): 1 s each on one shared H100.", "rev-vdW-DF2 relaxation of a slab in our DFT code, 9 runs (72 to 73 atoms): 74 to 152 s each on 16 vCPUs (AMD EPYC).", "rev-vdW-DF2 single point on a slab in our DFT code, with a search for lower electronic states, 3 runs (72 to 73 atoms): 20 to 278 s each on 16 vCPUs (AMD EPYC, Intel Xeon).", "a search for a fragment's poses with the learned potential PET-MAD (65 atoms): 40 s on 16 vCPUs (AMD EPYC).", "a search for a fragment's poses among spectators with the learned potential PET-MAD (73 atoms): 99 s on 16 vCPUs (AMD EPYC).", "r²SCAN+rVV10 single point on a slab in our DFT code, with a search for lower electronic states, 2 runs (72 to 73 atoms): 102 to 125 s each on 16 vCPUs (AMD EPYC).", "optB88-vdW single point on a slab in our DFT code, with a search for lower electronic states, 2 runs (72 to 73 atoms): 41 to 42 s each on 16 vCPUs (AMD EPYC).", "RPBE single point on a slab in our DFT code, with a search for lower electronic states, 2 runs (72 to 73 atoms): 32 to 105 s each on 16 vCPUs (AMD EPYC, Intel Xeon).", "rev-vdW-DF2 force constants of an adsorbate by finite differences in our DFT code (73 atoms): 85 s on 16 vCPUs (AMD EPYC)."]}